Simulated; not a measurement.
{"formula": "TiMn2C", "space_group": "P4/nmm", "property": "magnetic ground state among collinear orders", "method": {"name": "r²SCAN", "program": "dft", "known_error": "On metals of V to Ni other than oxides and halides in our tests, it told rightly whether a magnet has a net moment or is an antiferromagnet in 82 of 96, made strong magnets' net moments 14% too large on average, and gave moments to 13 of 22 that have no magnetic order. Its competing phases and elements may have used any of our builds. Put on one zero, their energies agreed within 0.13 meV per atom in nine of ten, but about one magnetic run in fifty ended in another state."}, "notes": ["The moments are spins alone, and a site's is that within a sphere whose radius is about 0.4 of its atom's shortest bond.", "A label such as Mn1 counts that element's sites, in the structure's order.", "Moments that are too large can reverse the polarisation's sign, as they do in iron.", "In our tests r²SCAN made most magnetic metals' net moments too large, a few by over half. A weak moment can be several times too large, and even a large one may not be real.", "r²SCAN's large moments on Mn made several metals' volumes over 5% too large in our tests."], "caution": "Some of these results are doubtful; see the notes after them.", "structure": {"origin_choice": 2, "cell": {"a": 3.069, "c": 10.261}, "sites": [["Ti", "2c", 0.25, 0.25, 0.099], ["Mn", "2c", 0.25, 0.25, 0.4226], ["Mn", "2c", 0.25, 0.25, 0.7021], ["C", "2c", 0.25, 0.25, 0.8942]], "relaxed_in": "r²SCAN", "starting_structure": "a calculated one from the Alexandria database"}, "values": {"magnetic_order": "ferrimagnetic", "kind_of_order_is_decided_in_this_method": false, "net_moment_μB_per_formula_unit": 0.12, "magnetisation_T": 0.028, "site_moments_μB": {"Mn1": 3.35, "Mn2": -2.93}, "spin_polarisation_at_fermi_level_percent": -3, "list_of_orders": [{"order": "the ground state's order (spins opposed in all of the Mn1–Mn2 pairs at 2.52 Å, none of the Mn1–Mn1 pairs at 2.69 Å, none of the Mn2–Mn2 pairs at 6.49 Å and all of the Mn1–Mn2 pairs at 7.39 Å)", "energy_meV_per_magnetic_atom": 0}, {"order": "spins opposed in all of the Mn1–Mn2 pairs at 2.52 Å, none of the Mn1–Mn1 pairs at 2.69 Å, all of the Mn2–Mn2 pairs at 6.49 Å and none of the Mn1–Mn2 pairs at 7.39 Å", "energy_meV_per_magnetic_atom": 2.7}, {"order": "spins opposed in all of the Mn1–Mn2 pairs at 2.52 Å, all of the Mn1–Mn1 pairs at 2.69 Å, none of the Mn2–Mn2 pairs at 6.49 Å and all of the Mn1–Mn2 pairs at 7.39 Å", "energy_meV_per_magnetic_atom": 85}]}, "ground_state": {"method": "r²SCAN", "program": "dft", "energy_above_hull_meV_per_atom": 16}, "notes_on_the_results": {"notes": ["Another order lies about as low in the rougher runs, and the net moment is small, so the kind of order isn't decided.", "By their coarse meshes of k-points, the list's energies can be several meV off.", "The polarisation is averaged over about 0.1 eV, and is negative since it favours the minority spin.", "Spins are opposed in all of the Mn1–Mn2 pairs at 2.52 Å and in none of the Mn1–Mn1 pairs at 2.69 Å.", "This is the lowest state found from 18 collinear starts. The list's distances and energies, per Mn, are from rougher runs with fewer k-points, on the structure relaxed from parallel spins. Some spins of a parallel start turned over by themselves, so there is no relaxed parallel state to compare with. The list leaves out further states, from +101 up."]}}